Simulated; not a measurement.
{"reaction": "[TiOCl₂(OH)(H₂O)₂]⁻ + H⁺ + e⁻ ⇌ [TiCl₂(OH)₂(H₂O)₂]⁻", "what": "Reduction of Ti(IV) with 2 × chloride, at a net charge of −1, to Ti(III), with a proton for each electron", "ligand": {"name": "chloride", "as_a_neutral_molecule": "HCl", "SMILES_without_its_movable_protons,_and_with_its_donors_numbered": "[Cl-:1]"}, "about": "An equilibrium in water at 25 °C and infinite dilution, of the sort that decides what wet etches, cleans and polishes dissolve and keep in solution. A complex here has one central atom, and is given in its lowest form found, with whatever number of bound waters that has. Ions and ligands are crossed to fill series, so many of these species would really precipitate, polymerise or react further, or form too slowly to be seen, and none of that is considered.", "series": ["Reduction of M(IV) with 2 × chloride, at a net charge of −1, to M(III), with a proton for each electron", "Reduction of Ti(IV) with 2 × L, at a net charge of −1, to Ti(III), with a proton for each electron", "Reduction of Ti(IV) with n × chloride, at a net charge of −1, to Ti(III), with a proton for each electron", "Reduction of Ti(IV) with 2 × chloride, at a net charge of q, to Ti(III), with a proton for each electron"], "method": {"solvent": "There are two models of the water, both inside a continuum. The fuller one gives each solute 12 explicit outer waters, beyond any that are bound to its centre. The other has no outer waters. The continuum has no hydrogen bonds, and hydrates small or highly charged ions too weakly, so without outer waters a reaction that neutralises charge is often too favourable by many powers of ten.", "structures": "The learned potential OrbMol-v2, with a cheap continuum and corrections from DFT, searched the number of bound waters, the donors, the protons' places, the shape and the conformation. The lowest forms were then relaxed in B3LYP-D4 by PySCF, in C-PCM water with SMD's radii, with def2-SVP on H to F, def2-TZVP on heavier atoms (less the main groups' f functions), and diffuse functions on N, chalcogens and halogens. They were ranked by their free energy in ωB97M-V, the main method, less 8 kJ/mol for each bound water, which is our estimate of its gain from outer waters. The lowest was given outer waters, as were any close second and any likely form with one or two more bound waters, which may last only among outer ones. The lowest of those was then taken, by that method and the potential's vibrations, or by DFT's own where those were in doubt. It's used in every method. The model with no outer waters uses the form from which that cluster was begun, which needn't be its own lowest. Except under its clusters, a species is described below as it is with no outer waters.", "outer_waters": "The learned potential searched about 250 arrangements of the outer waters on that form, and B3LYP-D4 relaxed the whole of the likeliest cluster in which the solute keeps its protons and ligands. Its vibrations are from one-sided differences of DFT's forces, less the potential's estimate of their anharmonic error. A solute X has the chemical potential of X(H₂O)₁₂, less that of (H₂O)₁₂ at a twelfth of the liquid's concentration. One minimum so stands for the liquid's many arrangements. Bound waters may come off as it relaxes, which leaves more than 12 outer ones, and those further ones are subtracted at water's own chemical potential. The solute's conformation isn't searched again among the waters, so it may keep an inner hydrogen bond that they would really open. A free ligand, or an ion with only water's ligands, usually has the mean of two or three independent searches. Any CCSD(T) value with outer waters is ωB97M-V's, plus what CCSD(T) changes in the reaction without them, in which each proton is for this counted as H₃O⁺ less H₂O. There is none if a species has another form among the waters.", "free_energies": "All methods share the terms for nuclear motion: a rigid rotor with B3LYP-D4's unscaled harmonic vibrations, from differences of its forces, with Grimme's free-rotor entropy for modes under about 100 cm⁻¹. Small imaginary wavenumbers, which waters' nearly free turns often give, count as real. The terms include the spin's multiplicity and the symmetry number, which for a complex and its clusters is that of its donors on the nearest ideal polyhedron, halved if it's chiral and its ligand isn't. A linear complex has the whole molecule's, if that is larger. Other forms, conformers and orbital degeneracy aren't counted. Solutes are at 1 mol/L, and water is the pure liquid.", "stand_ins": "So it searched again, with a closed-shell element standing in for the centre, for the forms and outer waters of [TiOCl₂(OH)(H₂O)₂]⁻, and for the forms and outer waters of [TiCl₂(OH)₂(H₂O)₂]⁻. DFT relaxed both results with the real element, and the second was taken if it was clearly lower or a new form.", "energies": "Final energies are single points by PySCF, in the def2-TZVPD basis with density fitting, in SMD's continuum of water at 25 °C, with SMD18's radii for Br and I and at least 2 Å for each metal. Elements past Kr have def2's scalar-relativistic core potentials, and there is no other relativity, no spin–orbit coupling and no counterpoise correction. The second continuum is C-PCM, with 1.2 times the van der Waals radii (1.32 Å for H, and at least 2.4 Å for metals) and no surface tensions. The values in a vacuum are on the same structures. There most ions with two or more negative charges don't bind their last electrons, which only the basis holds in. Open shells are unrestricted. Several fillings of the centre's open shell were tried where its levels lie close.", "water": "With outer waters, a water molecule's chemical potential is the step from (H₂O)₁₂ to (H₂O)₁₃, by the means of about 16 searches of each. Without them, it's that of one molecule in the continuum, at 55.34 mol/L.", "electrons": "The electron is at the standard hydrogen electrode, with H₂ gas at 1 bar calculated in the same method.", "properties": "Charges, spins and Wiberg's bond orders are of ωB97M-V's orbitals in SMD, in intrinsic atomic orbitals that are built on the free atoms' Hartree–Fock orbitals. The frontier levels are that calculation's too, where the lowest empty one is often a diffuse state, and the dipole is about the centre of mass.", "tests": "Of 464 species that were searched again with twice the starts, 13 came out over 14 kJ/mol lower with outer waters, which is 2.5 powers of ten in a constant, and 13 as much higher. The largest fall was 25 kJ/mol. Of 925 searches of outer waters on ions that had several, 1 ended over 25 kJ/mol above their middle one, or the lower of two. Such a stray is left out, but wouldn't be noticed in a complex with a ligand, which nearly always has only one. In 189 reactions with no outer waters, ωB97M-V/def2-QZVPPD was 2.9 kJ/mol from the main method on average (4.2% of their free energies' mean size). In 189 reactions with no outer waters, ωB97M-V by Psi4 was 0.9 kJ/mol from the main method on average (1.3% of their free energies' mean size).", "runs": "The runs below include those on rival forms, whose warnings needn't apply to the forms that are used."}, "results": [{"model": "with 12 outer waters", "equation": "[TiOCl₂(OH)(H₂O)₂]⁻ + H⁺ + e⁻ ⇌ [TiCl₂(OH)₂(H₂O)₂]⁻", "known_error": "Against 76 potentials that were measured, or follow from measured constants, ωB97M-V's values with 12 outer waters were 0.20 V off on average (34% of their mean size), with a mean error of +0.12. The other methods' average misses were: PBE0-D3(BJ) 0.19, r²SCAN-D4 0.31, CCSD(T) 0.08 (on 12). Between like-charged cases that differ only in the ion or the ligand, the 104 changes were off by 35% of their measured mean size, and 96% of the 83 of 0.2 V or more had the right sign. Within one oxidation state, the 46 changes were off by 14% of their measured mean size, and 100% of the 35 of 0.2 V or more had the right sign. The check of ωB97M-V, whose marks were 0.3 V, 50% and 85%, was passed. For the 6 with this case's charges, the mean error was +0.17, with a standard deviation of 0.39. For the 6 with this ligand, the mean error was +0.02, with a standard deviation of 0.19. Too few have this ion to give an error for those.", "scatter": "Independent searches of one solute's outer waters scatter by about 6 kJ/mol, which here is a standard deviation of about 0.08 in the value.", "standard potential against the hydrogen electrode, in V": {"ωB97M-V": 0.02, "PBE0-D3(BJ)": -0.11, "r²SCAN-D4": -0.6}, "agreement": "The 3 methods differ in sign, and span 0.62. They share the structures and the model of the water, whose errors aren't in that spread."}, {"model": "with no outer waters", "equation": "[TiOCl₂(OH)(H₂O)₂]⁻ + H⁺ + e⁻ ⇌ [TiCl₂(OH)₂(H₂O)₂]⁻", "known_error": "Against 76 potentials that were measured, or follow from measured constants, ωB97M-V's values with no outer waters were 0.47 V off on average (83% of their mean size), with a mean error of +0.43. The other methods' average misses were: PBE0-D3(BJ) 0.36, r²SCAN-D4 0.27, LC-ωPBE-D3(BJ) 0.44, CCSD(T) 0.29 (on 12). Between like-charged cases that differ only in the ion or the ligand, the 104 changes were off by 29% of their measured mean size, and 99% of the 83 of 0.2 V or more had the right sign. Within one oxidation state, the 46 changes were off by 18% of their measured mean size, and 100% of the 35 of 0.2 V or more had the right sign. The check of ωB97M-V, whose marks were 0.3 V, 50% and 85%, was missed. For the 6 with this case's charges, the mean error was +0.29, with a standard deviation of 0.45. For the 6 with this ligand, the mean error was +0.51, with a standard deviation of 0.38. Too few have this ion to give an error for those.", "standard potential against the hydrogen electrode, in V": {"ωB97M-V": -0.08, "PBE0-D3(BJ)": -0.23, "r²SCAN-D4": -0.7, "LC-ωPBE-D3(BJ)": -0.05}, "agreement": "The 4 methods agree in sign, and span 0.65. They share the structures and the model of the water, whose errors aren't in that spread.", "in_another_continuum": {"ωB97M-V in C-PCM": -0.04}}], "change_per_unit_of_pH_V": -0.059, "free_energy's_parts_kJ_per_mol, with H₂ as the reductant": {"ωB97M-V energy in a vacuum": -15.2, "ωB97M-V SMD solvation": 7.8, "B3LYP-D4 nuclear motion, with spin and symmetry": 14.9, "total with no outer waters": 7.5, "ωB97M-V change to the model with outer waters": -9.5, "total with 12 outer waters": -2.1}, "species": [{"species": "[TiOCl₂(OH)(H₂O)₂]⁻", "spin": "singlet", "coordination_number": 6, "shape": "distorted octahedral", "opposite_each_other": ["Cl and Cl", "H₂O and O", "H₂O and OH"], "bonds_to_the_centre": [{"donor": "Cl", "B3LYP-D4_lengths_Å": [2.44, 2.441], "ωB97M-V_bond_orders": [0.54, 0.54]}, {"donor": "O", "B3LYP-D4_lengths_Å": [1.652], "ωB97M-V_bond_orders": [1.9]}, {"donor": "OH", "B3LYP-D4_lengths_Å": [1.879], "ωB97M-V_bond_orders": [0.87]}, {"donor": "H₂O", "B3LYP-D4_lengths_Å": [2.258, 2.549], "ωB97M-V_bond_orders": [0.24, 0.12]}], "ωB97M-V_charges_e": {"Ti": 1.21, "Cl, on average": -0.62, "O": -0.7, "H₂O, on average": 0.1, "OH": -0.46}, "most_positive_proton": {"on": "O", "ωB97M-V_charge_e": 0.426, "B3LYP-D4_bond_length_Å": 0.971}, "ωB97M-V_levels_eV": {"highest filled": -9.844, "lowest empty": 0.636}, "ωB97M-V_dipole_D": 13.49, "ωB97M-V_SMD_solvation_energy_kJ_per_mol": -319.0, "B3LYP-D4_zero_point_energy_kJ_per_mol": 175.0, "symmetry_number": 1, "searched": {"relaxations by the learned potential": 528, "constitutions ranked by DFT": 27, "forms that DFT began to relax": 14}, "other_forms": [{"form": "[TiOCl₂(OH)(H₂O)]⁻", "spin": "singlet", "shape": "square pyramidal", "donors": {"Cl": 2, "O": 1, "OH": 1, "H₂O": 1}, "free_energy_above_it_with_no_outer_waters_kJ_per_mol": {"ωB97M-V": -2.3, "PBE0-D3(BJ)": -7.7, "r²SCAN-D4": -3.3, "LC-ωPBE-D3(BJ)": -6.1}}, {"form": "[TiOCl₂(OH)]⁻", "spin": "singlet", "shape": "tetrahedral", "donors": {"Cl": 2, "OH": 1, "O": 1}, "free_energy_above_it_with_no_outer_waters_kJ_per_mol": {"ωB97M-V": -8.7, "PBE0-D3(BJ)": -19.4, "r²SCAN-D4": -10.4, "LC-ωPBE-D3(BJ)": -16.5}}], "B3LYP-D4_harmonic_wavenumbers_cm⁻¹": "85 103 111 141 151 159 166 176 194 197 216 238 268 292 326 344 398 419 444 576 593 666 944 1551 1562 3739 3758 3785 3818 3839", "B3LYP-D4_atoms_Å": "Ti 0.000 0.000 0.000; Cl -1.650 1.446 -1.068; Cl 1.743 -1.706 -0.076; O 0.639 1.037 1.116; O -0.902 -1.542 -1.818; O -1.208 -0.971 1.062; O 1.194 0.716 -1.778; H 1.770 0.041 -2.173; H -1.703 -1.653 0.582; H 0.662 1.080 -2.505; H -1.272 -1.034 -2.557; H -0.188 -2.072 -2.207", "forms_compared_with_outer_waters": {"about": "Each is from its own search, and as DFT left it. Their free energies are by ωB97M-V and the learned potential's vibrations, and are unsure by about 10 kJ/mol. ", "forms": [{"form": "[TiOCl₂(OH)(H₂O)₂]⁻", "spin": "singlet", "shape": "octahedral", "donors": {"Cl": 2, "O": 1, "H₂O": 2, "OH": 1}, "free_energy_kJ_per_mol": 0}, {"form": "[TiOCl₂(OH)]⁻", "spin": "singlet", "shape": "tetrahedral", "donors": {"Cl": 2, "OH": 1, "O": 1}, "free_energy_kJ_per_mol": 24}]}, "its_clusters_with_outer_waters": [{"hydrogen_bonds_given_to_the_outer_waters": 5, "hydrogen_bonds_taken_from_them": 7, "ωB97M-V_charge_on_them_e": -0.07, "B3LYP-D4_bonds_to_the_centre_Å": {"Cl": [2.453, 2.508], "O": [1.657], "OH": [1.873], "H₂O": [2.161, 2.586]}, "ωB97M-V_chemical_potential_less_that_with_no_outer_waters_kJ_per_mol": -0.3}], "the_first_cluster's_B3LYP-D4_atoms_Å": "Ti 0.000 0.000 0.000; Cl -1.649 1.130 -1.515; Cl 1.821 -1.442 0.790; O 0.131 1.230 1.102; O -0.055 -1.718 -1.932; O -1.341 -1.054 0.774; O 1.500 0.760 -1.356; H 1.896 0.197 -2.078; H -1.680 -1.840 0.292; H 1.273 1.626 -1.799; H -0.223 -1.257 -2.788; H 0.750 -2.254 -2.105; O 1.463 4.904 -0.816; H 1.697 4.322 -0.043; H 2.279 5.382 -1.030; O 3.857 1.351 -0.003; H 3.923 0.698 0.711; H 3.015 1.117 -0.461; O -2.069 -3.220 -0.900; H -2.899 -3.043 -1.368; H -1.373 -2.750 -1.422; O 2.271 -2.981 -2.874; H 2.461 -2.097 -3.276; H 2.169 -3.600 -3.612; O 0.743 3.008 -2.587; H -0.197 2.839 -2.390; H 1.014 3.764 -1.997; O -2.620 -0.346 3.041; H -3.312 -1.007 3.189; H -2.172 -0.635 2.203; O 1.476 1.537 -4.805; H 1.593 2.021 -5.637; H 1.280 2.212 -4.116; O 2.031 3.207 1.233; H 2.802 2.700 0.905; H 1.304 2.536 1.224; O 5.177 -0.168 -2.051; H 4.973 -1.058 -1.676; H 4.862 0.448 -1.356; O 4.284 -2.601 -0.994; H 3.657 -2.233 -0.341; H 3.683 -2.905 -1.711; O 2.790 -0.406 -3.398; H 3.707 -0.207 -3.088; H 2.523 0.281 -4.049; O -0.648 -0.231 -4.210; H -1.130 0.336 -3.575; H 0.097 0.336 -4.509"}, {"species": "[TiCl₂(OH)₂(H₂O)₂]⁻", "spin": "doublet", "spins_tried": ["doublet"], "ωB97M-V_⟨S²⟩": 0.752, "coordination_number": 6, "shape": "distorted octahedral", "opposite_each_other": ["Cl and Cl", "H₂O and OH", "H₂O and OH"], "bonds_to_the_centre": [{"donor": "Cl", "B3LYP-D4_lengths_Å": [2.497, 2.512], "ωB97M-V_bond_orders": [0.47, 0.46]}, {"donor": "OH", "B3LYP-D4_lengths_Å": [1.88, 1.945], "ωB97M-V_bond_orders": [0.87, 0.73]}, {"donor": "H₂O", "B3LYP-D4_lengths_Å": [2.32, 2.331], "ωB97M-V_bond_orders": [0.21, 0.21]}], "ωB97M-V_charges_e": {"Ti": 1.21, "Cl, on average": -0.69, "H₂O, on average": 0.11, "OH, on average": -0.52}, "ωB97M-V_spin_on_the_centre": 0.97, "most_positive_proton": {"on": "O", "ωB97M-V_charge_e": 0.425, "B3LYP-D4_bond_length_Å": 0.971}, "ωB97M-V_levels_eV": {"highest filled": -7.422, "lowest empty": 0.61}, "ωB97M-V_dipole_D": 10.36, "ωB97M-V_SMD_solvation_energy_kJ_per_mol": -311.2, "B3LYP-D4_zero_point_energy_kJ_per_mol": 195.9, "symmetry_number": 2, "searched": {"relaxations by the learned potential": 264, "constitutions ranked by DFT": 17, "forms that DFT began to relax": 12}, "other_forms": [{"form": "[TiCl₂(OH)₂(H₂O)]⁻", "spin": "doublet", "shape": "trigonal bipyramidal", "donors": {"Cl": 2, "H₂O": 1, "OH": 2}, "free_energy_above_it_with_no_outer_waters_kJ_per_mol": {"ωB97M-V": 0.1, "PBE0-D3(BJ)": -5.5, "r²SCAN-D4": -1.6, "LC-ωPBE-D3(BJ)": -4.1}}, {"form": "[TiCl₂(OH)₂]⁻", "spin": "doublet", "shape": "tetrahedral", "donors": {"Cl": 2, "OH": 2}, "free_energy_above_it_with_no_outer_waters_kJ_per_mol": {"ωB97M-V": 13.4, "PBE0-D3(BJ)": 0.5, "r²SCAN-D4": 9.2, "LC-ωPBE-D3(BJ)": 4.0}}], "B3LYP-D4_harmonic_wavenumbers_cm⁻¹": "6i 75 84 92 114 127 136 157 168 174 180 182 193 213 214 246 367 390 411 462 512 537 555 599 703 1554 1564 3745 3747 3778 3817 3824 3826", "B3LYP-D4_atoms_Å": "Ti 0.000 0.000 0.000; Cl 0.976 1.355 1.876; Cl -1.659 -1.119 -1.494; O -0.589 -1.503 1.667; O 1.488 -1.096 -0.345; O -1.948 0.961 0.846; O 0.215 1.457 -1.270; H -0.562 -1.100 2.550; H -1.481 -1.876 1.582; H 1.679 -1.881 0.189; H -1.761 1.810 1.278; H -2.612 1.151 0.162; H -0.246 1.309 -2.111", "its_clusters_with_outer_waters": [{"hydrogen_bonds_given_to_the_outer_waters": 5, "hydrogen_bonds_taken_from_them": 7, "ωB97M-V_charge_on_them_e": -0.15, "B3LYP-D4_bonds_to_the_centre_Å": {"Cl": [2.479, 2.596], "OH": [1.884, 1.964], "H₂O": [2.257, 2.393]}, "ωB97M-V_chemical_potential_less_that_with_no_outer_waters_kJ_per_mol": -9.8}], "the_first_cluster's_B3LYP-D4_atoms_Å": "Ti 0.000 0.000 0.000; Cl 1.492 0.989 1.716; Cl -1.791 -0.810 -1.696; O -0.747 -1.549 1.462; O 1.250 -1.274 -0.603; O -1.748 1.184 1.127; O 0.213 1.594 -1.127; H -0.087 -2.235 1.742; H -1.145 -1.188 2.287; H 2.167 -1.362 -0.270; H -1.551 2.146 1.288; H -2.620 1.159 0.662; H -0.446 1.680 -1.833; O 3.154 -1.656 2.420; H 2.640 -0.825 2.347; H 3.576 -1.728 1.532; O -1.200 3.787 1.631; H -0.510 3.999 0.948; H -1.956 4.352 1.413; O 4.565 1.055 -0.832; H 5.387 1.218 -1.318; H 3.837 1.241 -1.485; O 4.095 -1.564 -0.153; H 4.326 -0.639 -0.413; H 4.160 -2.098 -0.978; O 2.021 -1.247 -3.181; H 1.233 -1.300 -3.767; H 1.651 -1.280 -2.257; O 1.069 -3.395 2.258; H 1.258 -4.009 1.532; H 1.878 -2.821 2.326; O 2.524 1.439 -2.582; H 1.706 1.548 -2.032; H 2.427 0.526 -2.938; O -1.927 -0.128 3.513; H -1.987 0.473 2.731; H -2.841 -0.387 3.705; O 4.125 -2.881 -2.615; H 3.336 -2.385 -2.950; H 3.842 -3.807 -2.575; O 0.742 4.048 -0.250; H 0.530 4.645 -0.982; H 0.573 3.127 -0.606; O -0.409 -1.258 -4.542; H -0.907 -1.068 -3.717; H -0.518 -0.458 -5.080; O -4.045 0.935 -0.342; H -3.559 0.307 -0.918; H -4.719 0.396 0.101"}], "run_times": ["a search by a learned potential (OrbMol-v2, with a cheap continuum), with single points by B3LYP-D4 in C-PCM water in PySCF, 2 runs (3 to 15 atoms): 18 to 152 s each on 8 vCPUs (AMD EPYC).", "relaxation of the likeliest forms by B3LYP-D4 in C-PCM water, in PySCF, 6 runs (9 to 13 atoms): 41 to 557 s each on 8 vCPUs (AMD EPYC).", "a search by a learned potential (OrbMol-v2, with a cheap continuum), with single points and forces by B3LYP-D4 in C-PCM water in PySCF, 2 runs (15 to 16 atoms): 190 to 364 s each on 8 vCPUs (AMD EPYC, Intel Xeon).", "a search by a learned potential (OrbMol-v2, with a cheap continuum and a closed-shell stand-in for the centre), with single points by B3LYP-D4 in C-PCM water in PySCF (12 atoms): 65 s on 8 vCPUs (AMD EPYC).", "a search by a learned potential (OrbMol-v2, with a cheap continuum and a closed-shell stand-in for the centre), with single points and forces by B3LYP-D4 in C-PCM water in PySCF, 2 runs (13 to 15 atoms): 201 to 244 s each on 8 vCPUs (AMD EPYC, Intel Xeon).", "relaxation of the likeliest forms by B3LYP-D4 in C-PCM water, in PySCF (3 atoms): 17 s on 4 vCPUs (AMD EPYC).", "vibrations by B3LYP-D4 in C-PCM water, in PySCF, 5 runs (2 to 9 atoms): 5 to 233 s each on 4 vCPUs (AMD EPYC, Intel Xeon).", "def2-TZVPD single points in PySCF, in four functionals in SMD water, and in ωB97M-V also in C-PCM and a vacuum, 13 runs (2 to 13 atoms): 5 to 475 s each on 4 vCPUs (AMD EPYC, Intel Xeon).", "vibrations by B3LYP-D4 in C-PCM water, in PySCF, 3 runs (10 to 13 atoms): 118 to 194 s each on 16 vCPUs (AMD EPYC).", "a search for forms with more bound waters by a learned potential (OrbMol-v2, with a cheap continuum), with single points by B3LYP-D4 in C-PCM water in PySCF (15 atoms): 44 s on 8 vCPUs (AMD EPYC).", "a search of outer waters by a learned potential (OrbMol-v2, with a cheap continuum), 3 runs (42 to 49 atoms): 669 to 800 s each on 32 vCPUs (AMD EPYC).", "relaxation with outer waters by B3LYP-D4 in C-PCM water, in PySCF, 6 runs (42 to 49 atoms): 577 to 1,261 s each on 16 vCPUs (AMD EPYC).", "a search of outer waters by a learned potential (OrbMol-v2, with a cheap continuum), with a closed-shell stand-in for the centre, 3 runs (42 to 49 atoms): 737 to 1,601 s each on 32 vCPUs (AMD EPYC, Intel Xeon).", "def2-TZVPD single points in PySCF, in three functionals in SMD water, 3 runs (42 to 49 atoms): 759 to 1,348 s each on 16 vCPUs (AMD EPYC, Intel Xeon).", "vibrations with outer waters by B3LYP-D4 in C-PCM water, in PySCF, 5 runs (48 to 49 atoms): 1,476 to 1,878 s each on 32 vCPUs (AMD EPYC, Intel Xeon).", "relaxation by B3LYP-D4 in C-PCM water, in PySCF (2 atoms): 17 s on 4 vCPUs (AMD EPYC)."]}